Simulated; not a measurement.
{"formula": "Cs3NpF6", "space_group": "C2/m", "property": "orbital make-up of the electronic states", "method": {"name": "r²SCAN+U (U = 1 eV on Np), with Löwdin's projections of the states", "program": "dft", "known_error": "We haven't tested it with a U on an f shell, and without a U another choice of orbitals often changes a share by 10 to 60% of itself, and typically moves a centre by 0.1 eV, or by 0.3 for an early metal's d and 0.7 for a metal's p."}, "notes": ["The DFT code projects the states on free atoms' orbitals, made orthogonal by Löwdin's method, and our own script averages over energy, so counts and shares are approximate.", "A shell's centre is the mean energy of the middle 80% of its filled states, over all its element's atoms, and its marks are the means around their 10% and 90% points. Its count includes its share of the bonds, so a formally empty shell has one too.", "What a shell has below the lowest energy that is counted, as in the 2s bands of N, O and F, is left out, so its count can be short.", "Energies are from the valence-band top, and states are counted down to −12 eV, or −17 for Cs 5p. A shell may have gaps between its marks, so its centre is a mean and needn't be a level. Weight in a distant band can pull a mark far out, and the centre too.", "The U lowers the filled states of the shell that it acts on and raises the empty ones, so these figures depend on its size.", "In reality the 5f states of Np are much changed by spin–orbit coupling and by correlation, which are left out, so their figures are only a rough guide.", "The shares of the highest filled and the lowest empty state are means over any states that are degenerate with them. Those within 0.3 eV can differ, since a flatter band nearby can outweigh that state.", "The empty d shell of Cs isn't projected on, so the other atoms' shares take in part of that weight.", "The d shell of Np is wide enough to take in part of the neighbours' states, so its weight in the filled states can be too high.", "These states are calculated without spin–orbit coupling, which would split Cs 5p.", "The remaining notes are on the crystal's structure and ground state.", "The ground state's moments on neptunium are the spins alone, without the orbital moments that spin–orbit coupling brings. The real moments on neptunium, and their order, may be quite different, or they may vanish.", "With spin–orbit coupling a gap in r²SCAN+U is usually too narrow, so it needn't be nearer the real one than the gap without.", "r²SCAN+U can choose the wrong magnetic order, or give one to a crystal that really has none."], "caution": "Some of these results are doubtful; see the notes after them.", "values": {"filled_shells": {"Cs 5p": {"electrons_per_atom": 5.9, "centre_eV": -9.63, "lower_mark_eV": -9.9, "upper_mark_eV": -8.7}, "Np 6d": {"electrons_per_atom": 1.0, "centre_eV": -6.11, "lower_mark_eV": -7.8, "upper_mark_eV": -5.8}, "Np 5f": {"electrons_per_atom": 4.2, "centre_eV": -0.26, "lower_mark_eV": -2.8, "upper_mark_eV": 0.0}, "F 2p": {"electrons_per_atom": 5.7, "centre_eV": -5.62, "lower_mark_eV": -6.3, "upper_mark_eV": -5.1}}, "shares_within_0.3_eV_of_the_valence_band_top_percent": {"Np 5f": 95, "F 2p": 5, "the rest": 1}, "shares_within_0.3_eV_of_the_conduction_band_bottom_percent": {"Np 6d": 2, "F 2p": 1, "the rest": 97}, "shares_of_the_highest_filled_state_percent": {"Np 5f": 94, "F 2p": 5, "the rest": 1}, "shares_of_the_lowest_empty_state_percent": {"Np 6d": 2, "the rest": 98}, "other_spins_edge_below_the_valence_band_top_eV": 4.88, "other_spins_edge_above_the_conduction_band_bottom_eV": 0.09, "top_and_bottom_have_opposite_spins": false}, "structure": {"cell": {"a": 12.201, "b": 7.009, "c": 7.187, "beta": 124.23}, "sites": [["Cs", "2a", 0, 0, 0], ["Cs", "4i", 0.2476, 0, 0.7274], ["Np", "2d", 0, 0.5, 0.5], ["F", "4i", 0.2871, 0, 0.1751], ["F", "8j", 0.0708, 0.2734, 0.3551]], "relaxed_in": "r²SCAN+U (U = 1 eV on Np)", "starting_structure": "a calculated one from the Alexandria database"}, "ground_state": {"method": "r²SCAN+U", "program": "dft", "energy_above_hull_meV_per_atom": 16, "magnetic_order": "ferromagnetic", "kind_of_order_is_decided_in_this_method": false}, "notes_on_the_results": {"notes": ["The highest energy at which Cs 5p holds most of the states is −9.20 eV, and the next band begins 2.65 eV above that.", "The rest of the states lies in shells that aren't named, such as most elements' outer s, or in no orbital, as between the atoms. At the conduction-band bottom it is so large that the named shells are a poor description. Most metals' empty p shells aren't projected on, so their neighbours' counts and shares take in part of that weight.", "The remaining notes are on the crystal's structure and ground state.", "The magnetic order is undecided, since the lowest states are too close to rank with confidence. The spins lie 7.0 Å or more apart and hardly couple, so they would be paramagnetic at all but the lowest temperatures.", "The gap depends on the order: in r²SCAN+U and on the same k-points, another state, with opposed spins and no net moment, has a gap that is 0.05 eV wider.", "The electrons with a U may settle in several states, and this is the lowest that a search found in this cell."]}, "run_times": {"this_property": ["r²SCAN+U single point with density of states (10 atoms, 5×5×5 k-mesh, 1,210-point k-mesh for the density of states, spin-polarised): 2.0 min on 16 vCPUs (Intel Xeon)."]}}